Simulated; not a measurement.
{"series": "desorption of a radical, as the reaction changes (crystal: GaP; face: (001)-2×2; cover of the other sites: H; other atom's group: H; at a surface P atom)", "what_changes": "the reaction", "about": "These values are gathered from the members' own records, and the series may have further members that aren't given here. A pair of members is compared in the methods that have both. The methods disagree on it if two put it in opposite orders, each by more than any stated margin, and it's otherwise too close to tell if one is within that margin. Signs are counted likewise. A percentage is null where the mean size is within the margin. Agreement between methods doesn't show that they're right.", "quantities": [{"quantity": "the desorption energy, in eV", "methods_and_checks": ["Plane-wave PAW DFT on slabs in the DFT code, with no zero-point terms. A learned potential proposed the structures, r²SCAN+rVV10 converged them, and any other method is a single point on those. Too few measurements were found to check this sort of step. Against the measured barrier to methyl's desorption from GaAs(001), whose face and coverage needn't be ours, r²SCAN+rVV10 was 0.37 eV too low (19% of its size). On the same structures the error was 0.26 eV (13%) in HSE06-D3(BJ), 0.36 eV (18%) in rev-vdW-DF2, 0.74 eV (38%) in RPBE. RPBE has no dispersion term, so can put a state that dispersion binds, as it does a large adsorbed molecule, far too high. The methods' agreement is therefore also counted without it."], "members": [{"member": "CH₃* → CH₃(g)", "r²SCAN+rVV10": 3.11, "HSE06-D3(BJ)": 3.38, "rev-vdW-DF2": 3.21, "RPBE": 2.83}, {"member": "H* → H(g)", "r²SCAN+rVV10": 3.41, "HSE06-D3(BJ)": 3.47, "rev-vdW-DF2": 3.45, "RPBE": 3.25}], "agreement": {"margin": 0.03, "all methods but RPBE": {"on_each_member's_sign": {"agree": 2, "disagree": 0}, "on_each_pair's_order": {"agree": 1, "disagree": 0}}, "all methods": {"on_each_member's_sign": {"agree": 2, "disagree": 0}, "on_each_pair's_order": {"agree": 1, "disagree": 0}}, "HSE06-D3(BJ) against r²SCAN+rVV10": {"on_each_member's_sign": {"agree": 2, "disagree": 0}, "on_each_pair's_order": {"agree": 1, "disagree": 0}, "mean_difference": 0.165, "mean_absolute_difference_as_percent_of_the_mean_size": 5.1, "mean_absolute_difference_in_changes_between_members_as_percent_of_their_mean_size": 70.0}, "rev-vdW-DF2 against r²SCAN+rVV10": {"on_each_member's_sign": {"agree": 2, "disagree": 0}, "on_each_pair's_order": {"agree": 1, "disagree": 0}, "mean_difference": 0.07, "mean_absolute_difference_as_percent_of_the_mean_size": 2.1, "mean_absolute_difference_in_changes_between_members_as_percent_of_their_mean_size": 20.0}, "RPBE against r²SCAN+rVV10": {"on_each_member's_sign": {"agree": 2, "disagree": 0}, "on_each_pair's_order": {"agree": 1, "disagree": 0}, "mean_difference": -0.22, "mean_absolute_difference_as_percent_of_the_mean_size": 6.7, "mean_absolute_difference_in_changes_between_members_as_percent_of_their_mean_size": 40.0}}}]}